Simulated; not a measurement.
{"material": "amorphous Si₅₉Ba₁₈P₁₆Ge₇ oxide", "family": "silicate glasses and oxynitrides", "design": {"base": "Si", "second": "Ba", "second_percent": 18, "third": "P", "third_percent": 16, "fourth": "Ge", "fourth_percent": 7, "nitrogen": 0}, "nominal_atomic_percent": {"Ba": 6.21, "Ge": 2.41, "O": 65.52, "P": 5.52, "Si": 20.34}, "method": "One cell of this glass, which learned potentials quenched from the melt and DFT then relaxed. One cell's values scatter about the glass's. Springs kept the hot anions from pairing. So fast a quench leaves more disorder than a real glass has, and the composition may really crystallise or unmix. VASP then calculated the cells in r²SCAN+rVV10 at one k-point, without spin. A cell counts as relaxed if no force is over 0.15 eV/Å. A learned potential proposes how the ions follow a strain or a field, and directions in which it slides are pinned. That can leave one cell's modulus a fifth too high. The moduli are Voigt's averages, an upper bound. Neighbours are counted within 1.32 times the cation's usual distance to its three nearest anions, and their means are over the cations. The mean bond length averages each kind of bond's median. The formation energy is from the elements' crystals and molecules, whose runs had their own cutoff and k-meshes, with no correction. The electrons' responses are plain r²SCAN's. The spectrum is of independent electrons on a finer mesh, with the empty bands raised by HSE06's shift. Tauc's line is fitted where α is 30,000 to 200,000 per cm, and no gap is given where it ends well below the cells' lowest transitions. The index is at 633 nm, from ε∞ in a finite field, with that spectrum's dispersion.", "check_against_measurements": {"summary": "Against measurements on dense films and bulk glasses of oxides and oxynitrides, this method's mean error, and its root-mean-square error in a change, were: density 1% low and 5% (45 cases); Young's modulus 18% low and 21% (29 cases); index 1% high and 3% (34 cases); dielectric constant κ 3% low and 37% (76 cases); Tauc gap 13% low and 23% (31 cases, and 1 with no value). Over amorphous materials of all sorts, they were 1% high and 2% for 50 bond lengths, and 1% high and 13% for 53 coordination numbers. No formation energy or thermal conductivity was compared.", "properties": {"density": {"bar": "met", "least_change_taken_as_resolved": "12%"}, "Young's modulus": {"bar": "missed, with an error in a change of 21% (23% among films), against a bar of 11% and 64% for predicting no change", "least_change_taken_as_resolved": "26%"}, "refractive index": {"bar": "missed, with an error in a change of 4.1% among films, against a bar of 3.5% and 19% for predicting no change", "least_change_taken_as_resolved": "7%"}, "dielectric constant κ": {"bar": "missed, with an error in a change of 37% (45% among films), against a bar of 15% and 90% for predicting no change", "least_change_taken_as_resolved": "45%"}, "Tauc gap": {"bar": "missed, with an error in a change of 23%, against a bar of 9% and 39% for predicting no change", "least_change_taken_as_resolved": "26%"}, "mean bond length": {"bar": "missed, with an error in a change of 2.7% among films, against a bar of 2% and 22% for predicting no change", "least_change_taken_as_resolved": "4%"}, "mean coordination number": {"bar": "missed, with an error in a change of 13% (15% among films), against a bar of 10% and 69% for predicting no change", "least_change_taken_as_resolved": "17%"}}}, "atoms_in_the_cell": {"Ba": 6, "Ge": 3, "O": 67, "P": 6, "Si": 20}, "density_g_per_cm3": 2.826, "youngs_modulus_gpa": 45.678, "mean_coordination": 4.714, "mean_bond_length_angstrom": 1.982, "formation_energy_ev_per_atom": -2.83, "bulk_modulus_gpa": 33.138, "shear_modulus_gpa": 17.98, "failures": [], "structure_from_the_learned_potential": {"cubic_cell_side_angstrom": 11.854, "positions_angstrom": {"Ba": [[11.372, 6.922, 7.876], [7.441, 7.259, 6.088], [1.863, 10.691, 9.58], [3.933, 9.798, 4.363], [4.033, 7.472, 10.441], [8.515, 8.93, 9.925]], "Ge": [[4.343, 1.534, 5.644], [2.124, 4.262, 9.575], [6.825, 9.7, 2.994]], "O": [[9.067, 4.015, 4.362], [10.978, 10.607, 6.189], [1.029, 7.088, 4.773], [11.079, 9.267, 10.155], [10.945, 3.787, 6.272], [7.579, 4.971, 7.414], [1.353, 2.249, 5.847], [7.799, 3.972, 9.715], [10.255, 4.563, 11.468], [0.568, 0.37, 4.141], [7.873, 0.618, 5.731], [0.599, 0.435, 11.172], [8.854, 11.297, 7.575], [2.185, 2.824, 10.6], [6.286, 9.129, 11.391], [6.538, 1.281, 7.679], [1.849, 4.853, 5.623], [6.18, 8.159, 8.508], [8.829, 6.275, 9.214], [0.516, 4.975, 9.88], [5.218, 9.106, 6.41], [5.901, 11.596, 11.728], [6.442, 2.074, 10.702], [0.841, 9.276, 7.47], [4.262, 0.36, 6.962], [10.555, 2.036, 3.431], [7.918, 1.801, 3.341], [9.401, 8.736, 7.457], [9.226, 3.514, 1.798], [0.279, 7.316, 2.375], [1.761, 1.832, 1.109], [8.483, 1.36, 9.055], [1.108, 9.564, 4.974], [3.178, 4.086, 0.948], [1.415, 11.496, 6.47], [11.514, 4.91, 4.085], [6.615, 11.309, 3.715], [3.912, 10.016, 11.71], [10.882, 8.882, 3.806], [6.146, 8.447, 3.901], [8.513, 9.432, 2.581], [8.901, 2.27, 11.404], [5.541, 10.001, 1.761], [2.561, 6.797, 1.068], [11.299, 6.914, 11.281], [11.339, 2.142, 8.194], [3.789, 3.104, 6.116], [5.704, 1.7, 4.636], [0.753, 4.93, 0.686], [6.037, 10.636, 8.245], [1.934, 3.701, 7.946], [3.474, 5.208, 9.843], [3.096, 0.686, 4.674], [10.016, 11.348, 3.45], [4.172, 1.742, 0.098], [1.027, 8.887, 0.292], [2.062, 5.16, 3.057], [8.794, 9.784, 5.172], [9.852, 4.202, 8.394], [1.486, 7.893, 9.823], [1.936, 8.898, 2.827], [9.137, 2.274, 6.88], [11.307, 2.398, 0.508], [3.919, 9.356, 8.573], [4.624, 0.604, 9.549], [11.735, 0.307, 1.703], [9.857, 6.179, 5.796]], "P": [[10.376, 2.982, 7.489], [0.596, 10.148, 6.301], [5.282, 9.239, 7.919], [0.428, 1.203, 0.554], [5.372, 10.126, 0.196], [8.419, 4.942, 8.641]], "Si": [[2.226, 3.505, 6.409], [0.269, 8.262, 10.791], [11.148, 0.577, 3.203], [9.888, 3.201, 0.37], [7.094, 0.861, 4.383], [5.264, 1.054, 10.992], [2.137, 5.236, 1.452], [9.147, 2.843, 3.261], [11.65, 5.348, 11.292], [0.573, 8.319, 3.765], [7.92, 2.384, 10.131], [10.265, 4.811, 5.137], [1.583, 0.789, 5.279], [2.863, 2.675, 0.191], [9.596, 9.821, 3.744], [1.127, 5.514, 4.33], [5.391, 0.277, 8.138], [8.185, 0.975, 7.39], [1.485, 7.984, 1.527], [9.448, 10.104, 6.666]]}}, "structure_relaxed_by_dft": {"cubic_cell_side_angstrom": 11.891, "positions_angstrom": {"Ba": [[11.412, 6.972, 7.914], [7.467, 7.292, 6.115], [1.897, 10.682, 9.622], [3.923, 9.798, 4.421], [4.105, 7.468, 10.486], [8.554, 8.911, 9.962]], "Ge": [[4.36, 1.532, 5.676], [2.098, 4.292, 9.587], [6.835, 9.764, 3.02]], "O": [[9.109, 4.032, 4.378], [11.028, 10.624, 6.228], [1.033, 7.091, 4.771], [11.136, 9.271, 10.137], [10.973, 3.816, 6.294], [7.607, 5.002, 7.435], [1.357, 2.227, 5.889], [7.804, 4.006, 9.728], [10.274, 4.585, 11.518], [0.592, 0.355, 4.153], [7.902, 0.62, 5.756], [0.653, 0.397, 11.239], [8.905, 11.35, 7.603], [2.152, 2.853, 10.617], [6.327, 9.202, 11.423], [6.568, 1.261, 7.711], [1.873, 4.829, 5.59], [6.222, 8.175, 8.554], [8.872, 6.283, 9.233], [0.486, 5.004, 9.901], [5.225, 9.108, 6.467], [5.877, 11.653, 11.774], [6.443, 2.08, 10.699], [0.863, 9.296, 7.491], [4.3, 0.325, 6.971], [10.597, 2.025, 3.492], [7.956, 1.82, 3.374], [9.429, 8.767, 7.488], [9.309, 3.487, 1.816], [0.261, 7.346, 2.371], [1.746, 1.877, 1.1], [8.515, 1.41, 9.069], [1.088, 9.567, 4.995], [3.169, 4.117, 0.923], [1.434, 11.499, 6.473], [11.546, 4.92, 4.093], [6.634, 11.38, 3.731], [3.939, 10.024, 11.744], [10.898, 8.883, 3.843], [6.15, 8.521, 3.942], [8.529, 9.473, 2.618], [8.889, 2.316, 11.438], [5.569, 10.048, 1.758], [2.54, 6.834, 1.056], [11.333, 6.945, 11.31], [11.38, 2.18, 8.203], [3.789, 3.088, 6.189], [5.735, 1.731, 4.688], [0.742, 4.954, 0.667], [6.067, 10.647, 8.273], [1.887, 3.762, 7.951], [3.46, 5.23, 9.856], [3.116, 0.684, 4.696], [10.082, 11.361, 3.461], [4.152, 1.763, 0.047], [0.993, 8.932, 0.296], [2.05, 5.182, 3.036], [8.834, 9.834, 5.209], [9.862, 4.201, 8.412], [1.526, 7.907, 9.884], [1.918, 8.929, 2.836], [9.181, 2.281, 6.885], [11.332, 2.373, 0.423], [3.967, 9.361, 8.648], [4.638, 0.584, 9.561], [11.768, 0.35, 1.713], [9.9, 6.209, 5.816]], "P": [[10.407, 3.0, 7.499], [0.606, 10.162, 6.322], [5.315, 9.249, 7.969], [0.436, 1.205, 0.547], [5.392, 10.171, 0.198], [8.449, 4.958, 8.655]], "Si": [[2.219, 3.503, 6.431], [0.282, 8.285, 10.817], [11.199, 0.572, 3.229], [9.923, 3.204, 0.361], [7.118, 0.885, 4.413], [5.261, 1.063, 11.003], [2.127, 5.268, 1.431], [9.2, 2.843, 3.292], [11.667, 5.375, 11.318], [0.558, 8.332, 3.776], [7.925, 2.414, 10.15], [10.302, 4.838, 5.152], [1.6, 0.776, 5.298], [2.849, 2.705, 0.164], [9.627, 9.847, 3.773], [1.13, 5.516, 4.327], [5.42, 0.251, 8.157], [8.222, 0.985, 7.41], [1.467, 8.025, 1.525], [9.489, 10.144, 6.704]]}}, "run_times": ["melt and quench on the learned potential PET-MAD-S 1.6 (with VASP's single points, to correct its pressure), 6 runs (99 to 102 atoms): 7,297 to 10,544 s each on 4 vCPUs (AMD EPYC).", "r²SCAN+rVV10 relaxation in VASP, 6 runs (99 to 102 atoms): 798 to 2,152 s each on 16 vCPUs (AMD EPYC, Intel Xeon).", "r²SCAN response to a field in VASP, 4 runs (99 to 100 atoms): 989 to 2,511 s each on 16 vCPUs (AMD EPYC, Intel Xeon).", "r²SCAN+rVV10 force constants in VASP, 4 runs (99 to 100 atoms): 1,245 to 1,668 s each on 16 vCPUs (AMD EPYC, Intel Xeon).", "r²SCAN+rVV10 elastic constants in VASP, 4 runs (99 to 102 atoms): 2,203 to 3,481 s each on 16 vCPUs (AMD EPYC).", "HSE06 levels in VASP, 4 runs (99 to 100 atoms): 192 to 251 s each on 16 vCPUs (AMD EPYC).", "r²SCAN optical spectrum in VASP, 4 runs (99 to 100 atoms): 532 to 972 s each on 16 vCPUs (AMD EPYC, Intel Xeon).", "r²SCAN+rVV10 elastic constants in VASP, with no result, 2 runs: 2,038 to 2,642 s each on 16 vCPUs (AMD EPYC, Intel Xeon)."]}